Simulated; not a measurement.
{"formula": "Rb3PaF8", "space_group": "I4/mmm", "property": "band gap", "method": {"name": "HSE06, without phonons or spin–orbit coupling, but for the values that name the coupling", "program": "dft", "known_error": "In our three tests on gaps that end in an empty f level, HSE06 without spin–orbit coupling lay 0 to 1.1 eV above the measured optical gap."}, "notes": ["The change that spin–orbit coupling makes to the gap is from HSE06 made self-consistent with it.", "Coordinates of k are in the reciprocal axes of the conventional cell.", "The remaining notes are on the crystal's structure and ground state.", "Few compounds of Pa have been made, so a missing competing phase is likelier than usual."], "values": {"band_gap_eV": 6.78, "gap_type": "indirect, but nearly direct", "valence_top_at": "zone-boundary point k = (0, 0, 1)", "conduction_bottom_at": "Γ", "least_direct_gap_eV": 6.79, "least_direct_gap_at": "zone-boundary point k = (0.5, 0, 0.5)", "band_gap_with_spin_orbit_eV": 6.6, "gap_type_with_spin_orbit": "direct, or nearly so", "least_direct_gap_with_spin_orbit_eV": 6.6}, "structure": {"cell": {"a": 6.176, "c": 12.193}, "sites": [["Rb", "2a", 0, 0, 0], ["Rb", "4d", 0, 0.5, 0.25], ["Pa", "2b", 0, 0, 0.5], ["F", "16m", 0.2071, 0.2071, 0.3949]], "relaxed_in": "r²SCAN", "starting_structure": "a calculated one from the Alexandria database"}, "ground_state": {"method": "r²SCAN", "program": "dft", "energy_above_hull_meV_per_atom": 0, "band_gap_eV": 5.09, "band_gap_with_spin_orbit_eV": 4.86, "magnetic_order": "none"}, "run_times": {"this_property": ["HSE06 single point with band energies, 2 runs (12 atoms): 30 s (16 k-points, bands at 1 k-point) and 50 s (3×3×3 k-mesh, bands at 7 k-points) on 16 vCPUs (Intel Xeon).", "HSE06+SOC single point with band energies (12 atoms, 16 k-points, bands at 1 k-point): 1.8 min on 16 vCPUs (Intel Xeon).", "Together these used 49 vCPU-minutes."]}}